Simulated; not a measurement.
{"step": "NH3* → NH2* + H*", "face": "Ir(211)", "about": "Part of a network of reactions for the thermal atomic layer deposition of Ir on itself. The slab was cut from the crystal at rev-vdW-DF2's lattice (a = 3.859 Å), and is 8.5 Å thick, with its lowest 50% of atoms held. It has (111) terraces three atoms wide, between (100) steps. In rev-vdW-DF2's tests of this slab with Cl, CO and an adatom, a finer k-mesh than the energies' moved an energy of adsorption by up to 0.008 eV (0.4%), a wider cell (where the site was the same) by 0.009 eV (0.5%), and more held layers by 0.02 eV (1.2%), where the percentages are of those energies' mean size.", "method": "Plane-wave PAW DFT in our DFT code. rev-vdW-DF2 made the structures and vibrations, from starts that learned potentials proposed, and r²SCAN+rVV10, optB88-vdW and RPBE are single points on those structures. optB88-vdW is close kin to rev-vdW-DF2, so their agreement shows little, and RPBE has no dispersion, so it binds large fragments too weakly. A star marks what is adsorbed. Each fragment is alone in its cell on a clean face, where a film that grows is crowded and rough. Energies are electronic, with no zero-point energy unless they say so. The slab is Ir72, with its lowest 36 atoms held, in a cell of 1.09 nm² by 25 Å, with a dipole correction. Its k-mesh is 2×2 shifted for structures and 3×3 shifted for energies, which are extrapolated from a Gaussian smearing of 0.2 eV. Each energy had a search for lower electronic states. rev-vdW-DF2's also tested for a magnet, and the other methods have spin only where it found one. Wavenumbers are with the slab held still, so by the reduced mass the stretch of a bond to one of its atoms is too low, by up to about half where that atom is much the lighter. Reactants and products are each at their lowest found, and apart, from runs that aren't among those timed here. Free molecules and solids were relaxed in rev-vdW-DF2 too, in cells and meshes of their own, and each method has one cutoff for them and the slab. Atoms count as bonded within 1.22 times the sum of their covalent radii plus 0.1 Å, and hollows of different stacking aren't told apart.", "search": "The learned potential PET-MAD began 18 scans and 40 guesses with the bonds half made, and refined the lowest, which it also tried at 24 other places. Another learned potential climbed from 32 copies of the lowest tops. DFT tried 4 of the lowest paths, and a lower one may exist. Moves between sites and conformers are taken to be faster than the step. One calculator jumped between all these structures, which is the likely cause of any warning on its trajectory's energy.", "known_errors": ["Against 15 barriers of small molecules on Ru, Rh, Ir and NiAl, derived from measurements (three are those of functionals that match molecular beams, one of them RPBE), the mean absolute error was 0.41 eV (46% of the mean size) in rev-vdW-DF2, 0.50 (55%) in r²SCAN+rVV10, 0.35 (39%) in optB88-vdW and 0.16 (18%) in RPBE. On average rev-vdW-DF2 put the 7 from the gas 0.56 eV (77%) too low, the 5 splittings on the surface 0.29 eV (31%) too low and the 3 recombinations 0.28 eV (22%) too high. In rev-vdW-DF2, 29 differences between them of over 0.2 eV (0.87 on average) were 58% off, and 86% had the right sign. So rev-vdW-DF2 missed our pass mark (0.2 eV and 25%, with differences under 50% off and 85% right in sign). RPBE met it. Trends between faces are barely tested. No measured case had a halogen, a precursor or a large ligand, or was on Mo or a silicide.", "A random 162 steps were searched again on PET-MAD alone, about three times as hard and from another seed. In rev-vdW-DF2 its top was over 0.1 eV lower (about 14% of a typical barrier) in 24, and that much higher in 11. Only 10 of the lower ones were converged saddles that lead to the products, and those were at most 0.5 eV lower.", "As a test of the program alone, VASP made r²SCAN+rVV10 single points on the same structures for 1099 steps of smaller fragments without spin. Its barriers differed from our DFT code's by a mean 0.004 eV (0.6% of their mean size), and by at most 0.03."], "outcome": "The top is a saddle that was converged on DFT's forces, with a negative curvature along its mode. DFT relaxations from its two sides gave the structures before and after it. Those could stop at 0.05 eV/Å, so either may be a shelf and no true minimum.", "top_above_the_reactants_eV": {"rev-vdW-DF2": 0.92, "r²SCAN+rVV10": 0.9, "optB88-vdW": 0.96, "RPBE": 0.99, "range": "0.09 eV, 10% of their mean size (0.06 eV without RPBE)"}, "top_above_the_free_molecule_eV": {"rev-vdW-DF2": -0.54, "r²SCAN+rVV10": -0.73, "optB88-vdW": -0.47, "RPBE": 0.04, "range": "0.77 eV, 173% of their mean size (0.26 eV without RPBE)", "signs": "differ, but only by RPBE's"}, "reaction_energy_eV": {"rev-vdW-DF2": -0.61, "r²SCAN+rVV10": -0.71, "optB88-vdW": -0.57, "RPBE": -0.53, "range": "0.18 eV, 30% of their mean size (0.14 eV without RPBE)", "signs": "agree"}, "rates": {"about": "By transition-state theory, at kT/h over the highest in free energy of the top and the two sides, with no tunnelling, diffusion or count of equivalent paths. Where two fragments meet, a constant is per site, and is to be multiplied by both coverages. The adsorbate's atoms vibrate harmonically on a rigid slab, with imaginary modes and those under 50 cm⁻¹ raised to that, which understates the entropy of what is loosely bound.", "°C": [200, 300, 400], "forward": {"rev-vdW-DF2_zero_point_change_to_the_top_eV": -0.18, "rev-vdW-DF2_prefactor_over_the_top_at_300_°C_per_s": "1.9e+12", "log10_rate_constant_per_s": {"rev-vdW-DF2": [4.3, 5.8, 6.8], "r²SCAN+rVV10": [4.5, 5.9, 6.9], "optB88-vdW": [3.8, 5.3, 6.4], "RPBE": [3.5, 5.1, 6.2], "range": [1.0, 0.8, 0.7], "range_without_RPBE": [0.7, 0.6, 0.5]}}, "backward": {"rev-vdW-DF2_zero_point_change_to_the_top_eV": -0.03, "rev-vdW-DF2_prefactor_over_the_top_at_300_°C_per_s": "1.8e+13", "log10_rate_constant_per_s": {"rev-vdW-DF2": [-2.7, 0.1, 2.1], "r²SCAN+rVV10": [-3.7, -0.7, 1.4], "optB88-vdW": [-2.8, 0.0, 2.1], "RPBE": [-2.7, 0.1, 2.1], "range": [1.0, 0.8, 0.7], "range_without_RPBE": [1.0, 0.8, 0.7]}}, "from_the_gas": {"about": "Of an ideal gas that is trapped at every collision, and then either leaves or takes this step, on 15 sites a nm².", "collisions_per_site_and_s_at_10_Pa": [20000.0, 18000.0, 16000.0], "log10_chance_per_collision": {"rev-vdW-DF2": [0.0, 0.0, 0.0], "r²SCAN+rVV10": [0.0, 0.0, 0.0], "optB88-vdW": [0.0, 0.0, 0.0], "RPBE": [-2.9, -2.9, -2.8], "range": [2.9, 2.9, 2.8], "range_without_RPBE": [0.0, 0.0, 0.0]}}}, "in_rev-vdW-DF2": {"apart": {"NH3*": "N to 1 Ir", "H*": "H to 2 Ir", "NH2*": "N to 2 Ir"}, "along_the_path": {"before": {"eV_against_the_top_on_the_structures_mesh": -0.93, "parting_N1–H2_Å": 1.03, "bonded": "N to 1 Ir"}, "top": {"eV_against_the_top_on_the_structures_mesh": 0.0, "parting_N1–H2_Å": 1.37, "bonded": "N to 2 Ir; H to 1 Ir"}, "after": {"eV_against_the_top_on_the_structures_mesh": -1.47, "parting_N1–H2_Å": 2.86, "bonded": "N to 2 Ir; H to 2 Ir"}}, "at_the_top": {"bonds_to_the_slab_Å": {"N1–Ir(s)": [2.12, 2.35], "H2–Ir(s)": [1.71]}, "own_bonds_Å": {"N1–H3": 1.03, "N1–H4": 1.02}, "bader_charge_e": 0.02, "bader_charges_e": {"N1": -0.95, "H2": 0.16, "H3": 0.41, "H4": 0.4}, "work_function_eV": {"clean": 5.53, "with_it": 4.72}, "d_band_centre_of_the_bonded_atoms_when_clean_eV": -1.9, "largest_move_of_a_slab_atom_Å": 0.07, "wavenumbers_cm-1": "1126i 88 203 339 451 642 930 1039 1471 1764 3337 3438", "structure_Å": "N1 0.00 0.00 1.70; H2 1.17 -0.70 1.59; H3 0.45 0.86 2.05; H4 -0.47 -0.49 2.47; Ir(s) 0.94 -1.36 0.03; Ir(s) -1.25 0.44 0.05"}}, "notes": ["No barrier was sought between the gas and its adsorbed state."], "run_times": ["a search for a fragment's poses with the learned potential PET-MAD (76 atoms): 95 s on 16 vCPUs (AMD EPYC).", "a search for a step's saddles with the learned potential PET-MAD (76 atoms): 374 s on 16 vCPUs (Intel Xeon).", "rev-vdW-DF2 search for a saddle and its ends in our DFT code, with the learned potential PET-MAD choosing the steps, 2 runs (76 atoms): 914 to 1,557 s each on 16 vCPUs (AMD EPYC, Intel Xeon).", "rev-vdW-DF2 relaxation of a slab in our DFT code (72 atoms): 37 s on 16 vCPUs (AMD EPYC).", "rev-vdW-DF2 single point on a slab in our DFT code, with a search for lower electronic states, 3 runs (72 to 76 atoms): 23 to 333 s each on 16 vCPUs (AMD EPYC).", "r²SCAN+rVV10 single point on a slab in our DFT code, with a search for lower electronic states, 2 runs (72 to 76 atoms): 120 to 565 s each on 16 vCPUs (AMD EPYC, Intel Xeon).", "optB88-vdW single point on a slab in our DFT code, with a search for lower electronic states, 2 runs (72 to 76 atoms): 48 to 52 s each on 16 vCPUs (AMD EPYC).", "RPBE single point on a slab in our DFT code, with a search for lower electronic states, 2 runs (72 to 76 atoms): 37 to 60 s each on 16 vCPUs (AMD EPYC, Intel Xeon).", "searches for saddles and their ends with a learned potential, and not DFT (76 atoms): 18 s on one shared H100.", "rev-vdW-DF2 force constants of an adsorbate by finite differences in our DFT code (76 atoms): 475 s on 16 vCPUs (AMD EPYC)."]}